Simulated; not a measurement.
{"step": "ScCl3* → ScCl2* + Cl*", "covered_by": "H*, 12 in the cell, or 10.3 a nm²", "face": "Al₃Sc(111)", "about": "Part of a network of reactions for the thermal atomic layer deposition of Al3Sc on itself. The slab was cut from the crystal at rev-vdW-DF2's lattice (a = 4.094 Å), and is 7.3 Å thick, with its lowest 50% of atoms held and Al and Sc outermost. In rev-vdW-DF2 it had the lowest surface energy of 9 endings of 5 low-index faces that aren't polar, each in its smallest cell, at chemical potentials midway between those of the film's equilibria with its two neighbouring solids. In rev-vdW-DF2's tests of this slab with Cl, CO and an adatom, a finer k-mesh than the energies' moved an energy of adsorption by up to 0.03 eV (2.3%), a wider cell (where the site was the same) by 0.04 eV (2.8%), and more held layers by 0.11 eV (7.6%), where the percentages are of those energies' mean size.", "method": "Plane-wave PAW DFT in our DFT code. rev-vdW-DF2 made the structures and vibrations, from starts that learned potentials proposed, and r²SCAN+rVV10, optB88-vdW and RPBE are single points on those structures. optB88-vdW is close kin to rev-vdW-DF2, so their agreement shows little. RPBE has no dispersion, so it binds large fragments too weakly, to the slab and to each other. A star marks what is adsorbed. Energies are electronic, with no zero-point energy unless they say so. PET-MAD ran with D3 dispersion. The slab is Al48Sc16, with its lowest 32 atoms held, in a cell of 1.16 nm² by 25 Å, with a dipole correction. Its k-mesh is 2×2 shifted for structures and 3×3 shifted for energies, which are extrapolated from a Gaussian smearing of 0.2 eV. Each energy had a search for lower electronic states. rev-vdW-DF2's also tested for a magnet, and the other methods have spin only where it found one. In a bond or a structure the slab's atoms are marked (s) and the layer's (l), and z is from the slab's highest atom under the layer alone. Atoms count as bonded within 1.22 times the sum of their covalent radii plus 0.1 Å, and hollows of different stacking aren't told apart. Wavenumbers are with the slab held still, so by the reduced mass the stretch of a bond to one of its atoms is too low, by up to about half where that atom is much the lighter. The layer is held still too, so the stretch of a heavy atom's bond to one of its light atoms can be several times too low. The layer's copies are spectators, and whatever the equation names is added to them. Every structure has that same count, which stay whole on the slab but are arranged anew, and its energy is taken against the layer alone, as its own search arranged it, which needn't be the lowest way. What is added can squeeze the spectators into the rest of a small cell, which can cost more than on a wide face at this coverage. Only a metal atom that is added, bare or in a complex, may bond to spectators, and not if one of its ligands is their like. Any other bond to one counts as another species, and so as another step. Whether such a layer would form, or last at a process's temperature, isn't tested here. Each reactant and product is at its lowest found, in a cell of its own with the whole layer. But ScCl3* was sought by landing the free molecule, so a lower form may lie behind a barrier. A path may pass through such a form, and the values still count from the given one.", "the_layer_alone_in_rev-vdW-DF2": {"copies_by_their_bonds": {"H to 2 Al and 1 Sc": 12}}, "search": "The learned potential PET-MAD began 18 scans and 40 guesses with the bonds half made, tried tops in 96 further arrangements of the spectators, and refined the lowest. Another search began from a low pose of ScCl3* that DFT had relaxed, and DFT also tried pulling that apart. DFT tried only the lowest few paths, and a lower one may exist. Moves between sites, of the spectators too, are taken to be faster than the step.", "known_errors": ["Against 15 barriers of small molecules on Ru, Rh, Ir and NiAl, derived from measurements (three are those of functionals that match molecular beams, one of them RPBE), the mean absolute error was 0.41 eV (46% of the mean size) in rev-vdW-DF2, 0.50 (55%) in r²SCAN+rVV10, 0.35 (39%) in optB88-vdW and 0.16 (18%) in RPBE. On average rev-vdW-DF2 put the 7 from the gas 0.56 eV (77%) too low, the 5 splittings on the surface 0.29 eV (31%) too low and the 3 recombinations 0.28 eV (22%) too high. In rev-vdW-DF2, 29 differences between them of over 0.2 eV (0.87 on average) were 58% off, and 86% had the right sign. So rev-vdW-DF2 missed our pass mark (0.2 eV and 25%, with differences under 50% off and 85% right in sign). RPBE met it. Trends between faces are barely tested. No measured case had a halogen, a precursor or a large ligand, or was on Mo or a silicide.", "In all 26 whole reactions that were checked against tabulated enthalpies (of metal halides, carbonyls and RuO₄), all four methods put the way from the gaseous precursor to the film too far uphill, by a mean 1.6 to 1.9 eV a molecule (47% to 57% of the mean size). Their spread doesn't show this error, and how it's shared among the steps is unknown.", "That check is of clean faces. Among spectators only two values were checked, water's binding among O on Ru and CO's barrier to burning among O on Rh (with 0.44 of a layer, against the measured 0.5), and the mean absolute error was 0.18 eV (20% of the mean size) in rev-vdW-DF2, 0.33 (37%) in r²SCAN+rVV10, 0.18 (21%) in optB88-vdW and 0.27 (30%) in RPBE. These are too few for a pass.", "A lower arrangement may exist. A fragment that is no step's reactant has seldom had such a start.", "Of 161 random states and tops on covered faces, a search twice as long from another seed found one lower by over 0.1 eV for 29 (18%), by 1.12 eV at most, and only a higher one for 25. It found one for 1 of the 2 that had none.", "In 14 random cases with no spin in the narrower cells, VASP's r²SCAN+rVV10 gave the saddles' heights over their two ends within 0.008 eV of this program's on average (1.0% of their mean size), and 0.04 eV at worst."], "outcome": "The top is a saddle that was converged on DFT's forces, with a negative curvature along its mode. DFT relaxations from its two sides gave the structures before and after it. Those could stop at 0.05 eV/Å, so either may be a shelf and no true minimum.", "top_above_the_reactants_eV": {"covered": {"rev-vdW-DF2": 0.82, "r²SCAN+rVV10": 0.92, "optB88-vdW": 0.82, "RPBE": 0.88, "range": "0.10 eV, 12% of their mean size (0.10 eV without RPBE)"}, "clean": {"rev-vdW-DF2": 0.69, "r²SCAN+rVV10": 0.73, "optB88-vdW": 0.72, "RPBE": 0.7}}, "top_above_the_free_molecule_eV": {"covered": {"rev-vdW-DF2": -1.61, "r²SCAN+rVV10": -1.59, "optB88-vdW": -1.83, "RPBE": -0.36, "range": "1.47 eV, 109% of their mean size (0.24 eV without RPBE)", "signs": "agree"}, "clean": {"rev-vdW-DF2": -2.28, "r²SCAN+rVV10": -2.38, "optB88-vdW": -2.34, "RPBE": -1.12}}, "rise_of_the_top_from_the_clean_face_eV": {"rev-vdW-DF2": 0.67, "r²SCAN+rVV10": 0.79, "optB88-vdW": 0.51, "RPBE": 0.75, "range": "0.28 eV, 41% of their mean size (0.28 eV without RPBE)", "signs": "agree"}, "entrance": "PET-MAD pressed the molecule through the layer onto the slab and lifted it off in several ways, and DFT relaxed only the highest point of the lowest one or two, with the height of its centre held and springs that keep its bonds from stretching far, which can raise it. A point whose layer then moved by over 0.8 Å is passed over, so the easiest way in may be lower. It lay 4.3 Å from the slab, and at -0.51 eV against the free molecule in rev-vdW-DF2. So no clear barrier over the gas was seen, but the potential may hide one further in. In rev-vdW-DF2 it takes 0.6 eV/Å to hold it there, so it's on a steep slope, and the top lies elsewhere.", "rates": {"about": "By transition-state theory, at kT/h over the highest in free energy of the top and the two sides, with no tunnelling, diffusion or count of equivalent paths. Where two fragments meet, a constant is per site, and is to be multiplied by both coverages. The adsorbate's atoms vibrate harmonically on a rigid slab, with imaginary modes and those under 50 cm⁻¹ raised to that, which understates the entropy of what is loosely bound. They leave out the layer's own vibrations and the entropy of its arrangements. The products apart have no energy here, so no rise to them is counted.", "°C": [200, 300, 400], "forward": {"rev-vdW-DF2_zero_point_change_to_the_top_eV": -0.02, "rev-vdW-DF2_prefactor_over_the_top_at_300_°C_per_s": "5.0e+12", "log10_rate_constant_per_s": {"rev-vdW-DF2": [4.1, 5.7, 6.7], "r²SCAN+rVV10": [3.0, 4.7, 5.9], "optB88-vdW": [4.1, 5.6, 6.7], "RPBE": [3.5, 5.1, 6.2], "range": [1.1, 1.0, 0.8], "range_without_RPBE": [1.1, 1.0, 0.8]}}, "from_the_gas": {"about": "Of an ideal gas that is trapped at every collision, and then either leaves or takes this step, on 15 sites a nm². It assumes a free way to where the path begins, which may be a ready hole in the layer, so the real chance may be orders of magnitude lower.", "collisions_per_site_and_s_at_10_Pa": [6600.0, 6000.0, 5500.0], "log10_chance_per_collision_if_the_way_in_is_free": {"rev-vdW-DF2": [0.0, 0.0, 0.0], "r²SCAN+rVV10": [0.0, 0.0, 0.0], "optB88-vdW": [0.0, 0.0, 0.0], "RPBE": [-2.2, -2.7, -3.0], "range": [2.2, 2.7, 3.0], "range_without_RPBE": [0.0, 0.0, 0.0]}}}, "in_rev-vdW-DF2": {"apart": {"ScCl3*": "Sc to 3 Al and 3 Sc; Cl to 1 Sc (×3)"}, "along_the_path": {"before": {"eV_against_the_top_on_the_structures_mesh": -0.48, "parting_Sc1–Cl3_Å": 2.47, "bonded": "Sc to 3 Al and 1 Sc; Cl to 1 Sc (×3); Sc to a spectator's H"}, "top": {"eV_against_the_top_on_the_structures_mesh": 0.0, "parting_Sc1–Cl3_Å": 3.34, "bonded": "Sc to 3 Al and 1 Sc; Cl to 1 Sc (×2); Cl to 1 Al and 1 Sc; Sc to a spectator's H"}, "after": {"eV_against_the_top_on_the_structures_mesh": -0.01, "parting_Sc1–Cl3_Å": 3.81, "bonded": "Sc to 3 Al and 2 Sc; Cl to 1 Sc (×2); Cl to 1 Al and 1 Sc; Sc to a spectator's H"}}, "at_the_top": {"bonds_to_the_slab_Å": {"Sc1–Al(s)": [2.76, 2.89, 2.93], "Sc1–Sc(s)": [3.6], "Cl2–Sc(s)": [2.71], "Cl3–Al(s)": [2.48], "Cl3–Sc(s)": [2.66], "Cl4–Sc(s)": [2.65]}, "own_bonds_Å": {"Sc1–Cl2": 2.44, "Sc1–Cl4": 2.44}, "bader_charge_e": -0.67, "bader_charges_e": {"Sc1": 1.54, "Cl2": -0.71, "Cl3": -0.8, "Cl4": -0.71}, "work_function_eV": {"the_layer_alone": 4.08, "with_it": 4.59}, "wavenumbers_cm-1": "27i 74 79 92 105 137 141 158 183 205 287 320", "to_the_nearest_spectators_Å": ["Sc1–H(l) 2.04", "Cl2–H(l) 2.84", "Cl4–H(l) 2.88"], "structure_Å": "Sc1 0.00 0.00 2.09; Cl2 -0.26 2.28 2.90; Cl3 -1.87 -2.76 2.23; Cl4 1.86 -1.32 2.95; Sc(s) 2.89 -1.46 0.51; Al(s) 0.05 -1.64 -0.29; Al(s) -1.50 1.04 -0.20; Al(s) 1.28 0.86 -0.21; Sc(s) 0.05 3.43 0.47; Sc(s) -2.95 -1.49 0.15; Al(s) -1.42 -4.05 0.15; H(l) -1.82 -0.02 1.18; H(l) 1.87 3.28 1.31; H(l) 3.66 0.21 1.31"}}, "run_times": ["a search for a fragment's layers with the learned potential PET-MAD (91 atoms): 872 s on 16 vCPUs (AMD EPYC).", "anneals by molecular dynamics, and relaxations with a learned potential, and not DFT (76 atoms): 127 s on one shared H100.", "relaxations with a learned potential, and not DFT (76 atoms): 1 s on one shared H100.", "rev-vdW-DF2 relaxation of a slab in our DFT code, 5 runs (76 atoms): 28 to 53 s each on 16 vCPUs (AMD EPYC).", "rev-vdW-DF2 single point on a slab in our DFT code, with a search for lower electronic states, 4 runs (76 to 80 atoms): 29 to 270 s each on 16 vCPUs (AMD EPYC, Intel Xeon).", "a search for a fragment's poses with the learned potential PET-MAD (68 atoms): 501 s on 16 vCPUs (AMD EPYC).", "a search for a step's saddles with the learned potential PET-MAD, 3 runs (68 to 80 atoms): 467 to 1,886 s each on 16 vCPUs (AMD EPYC).", "a search for a fragment's poses among spectators with the learned potential PET-MAD (80 atoms): 449 s on 16 vCPUs (Intel Xeon).", "rev-vdW-DF2 search for a saddle and its ends in our DFT code, with the learned potential PET-MAD choosing the steps, 3 runs (80 atoms): 394 to 1,503 s each on 16 vCPUs (AMD EPYC, Intel Xeon).", "r²SCAN+rVV10 single point on a slab in our DFT code, with a search for lower electronic states, 2 runs (76 to 80 atoms): 159 to 267 s each on 16 vCPUs (AMD EPYC, Intel Xeon).", "optB88-vdW single point on a slab in our DFT code, with a search for lower electronic states, 2 runs (76 to 80 atoms): 36 to 45 s each on 16 vCPUs (AMD EPYC, Intel Xeon).", "RPBE single point on a slab in our DFT code, with a search for lower electronic states, 2 runs (76 to 80 atoms): 31 to 57 s each on 16 vCPUs (AMD EPYC, Intel Xeon).", "rev-vdW-DF2 force constants of an adsorbate by finite differences in our DFT code (80 atoms): 426 s on 16 vCPUs (Intel Xeon)."]}